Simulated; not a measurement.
{"formula": "Sr2InAlS5", "space_group": "Cmc2_1", "property": "elastic stiffness", "method": {"name": "r²SCAN, from the stresses under strains of about 1% with the atoms relaxed, at 0 K", "program": "dft", "known_error": "In our tests of r²SCAN on semiconductors and insulators without moments, the bulk modulus was typically 6% from the measured one (167 crystals), and the shear modulus 4%, mostly too high (57)."}, "notes": ["The constants are the independent ones, in Voigt's notation, with x along a and y in the plane of a and b.", "The first three moduli are a polycrystal's, as Hill's means of Reuss's and Voigt's bounds, and they give the sound speeds and the Debye temperature. The hydrostatic bulk modulus is a single crystal's, in the limit of zero pressure. The minimum conductivity is Cahill's estimate of what vibrations alone would carry in the same solid fully disordered, at high temperature, and isn't the crystal's.", "An elastically stable crystal can still have unstable vibrations.", "The remaining notes are on the crystal's structure and ground state.", "The gap in r²SCAN is typically 20 to 30% too narrow, by our tests."], "caution": "Some of these results are doubtful; see the notes after them.", "structure": {"cell": {"a": 3.877, "b": 17.774, "c": 12.196}, "sites": [["Sr", "4a", 0, 0.1128, 0], ["Sr", "4a", 0, 0.1242, 0.3657], ["In", "4a", 0, 0.2164, 0.6502], ["Al", "4a", 0, 0.4386, 0.2406], ["S", "4a", 0, 0.0476, 0.6396], ["S", "4a", 0, 0.2865, 0.0078], ["S", "4a", 0, 0.3161, 0.2968], ["S", "4a", 0, 0.3557, 0.6791], ["S", "4a", 0, 0.4984, 0.3992]], "relaxed_in": "r²SCAN", "starting_structure": "a calculated one from the Alexandria database"}, "values": {"bulk_modulus_GPa": 50.9, "shear_modulus_GPa": 20.4, "young_modulus_GPa": 54.1, "poisson_ratio": 0.32, "elastically_stable": true, "elastic_constants_GPa": {"C11": 120, "C12": 39.5, "C13": 27.4, "C22": 53.3, "C23": 48.7, "C33": 64.7, "C44": 25.2, "C55": 36.4, "C66": 32.6}, "density_g_per_cm3": 3.77, "hydrostatic_bulk_modulus_GPa": 49.7, "bulk_modulus_bounds_GPa": [49.7, 52.1], "shear_modulus_bounds_GPa": [13.9, 27.0], "universal_anisotropy_index": 4.8, "bulk_over_shear_modulus": 2.49, "young_moduli_along_x_y_z_GPa": [87.1, 13.4, 19.4], "linear_compressibilities_along_x_y_z_per_TPa": [3.4, 11.0, 5.73], "longitudinal_sound_speed_km_per_s": 4.55, "transverse_sound_speed_km_per_s": 2.33, "mean_sound_speed_km_per_s": 2.61, "debye_temperature_K": 272, "minimum_lattice_thermal_conductivity_W_per_m_K": 0.63}, "ground_state": {"method": "r²SCAN", "program": "dft", "energy_above_hull_meV_per_atom": 23, "magnetic_order": "none"}, "notes_on_the_results": {"notes": ["The crystal is so anisotropic that its polycrystal's shear modulus, and what follows from that, is only a rough guide."]}, "run_times": {"this_property": ["r²SCAN relaxation in a fixed cell for the elastic constants, 7 runs (18 atoms, 81 k-points): from 18 s (4 steps) to 52 s (6 steps) on 16 vCPUs (AMD EPYC), summing to 4.2 min."]}}